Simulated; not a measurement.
{"formula": "Sr2Ni3PtGe4", "space_group": "P-4m2", "property": "relaxed structure and formation energy", "method": {"name": "r²SCAN", "program": "dft", "known_error": "On alloys and other crystals with few anions or none in our tests, it missed measured formation enthalpies by 0.05 eV per atom and volumes by 1.5% on average. Its competing phases and elements may have used any of our builds. Put on one zero, their energies agreed within 0.13 meV per atom in nine of ten, but about one magnetic run in fifty ended in another state."}, "notes": ["A learned potential took the relaxation's first steps, and DFT finished it. No distortion of lower symmetry was looked for, except any that an order of spins or orbitals brings, so the crystal may be unstable against one.", "The values with spin–orbit coupling rest on a further run, with no atom moved. All the others leave it out.", "The hull is built from a list of measured and predicted phases of these elements, in the same method. Most of those were relaxed by a learned potential and then loosely by DFT, which in a few left the potential's cell as it was.", "In our tests the cohesive energies of 22 transition metals missed by 0.4 eV per atom on average, and a compound carries its elements' errors in proportion.", "The states at the Fermi level are averaged over about 0.1 eV.", "A label such as Ni1 counts that element's sites, in the structure's order.", "The formation energy is relative to fcc Sr (ferromagnetic in r²SCAN, unlike the real metal; the moments lower that metal by about 8 meV per Sr atom), ferromagnetic fcc Ni, fcc Pt and diamond Ge.", "Our list of phases has no other structure of this formula, so none was compared."], "values": {"formation_energy_eV_per_atom": -0.567, "energy_above_hull_meV_per_atom": 49, "cohesive_energy_eV_per_atom": 4.44, "band_gap_eV": 0.0, "states_at_fermi_level_per_eV_per_atom": 0.52, "unenhanced_sommerfeld_coefficient_mJ_per_K2_per_mol_of_atoms": 1.23, "density_g_per_cm3": 7.82, "volume_Å3_per_atom": 17.77, "magnetic_order": "none", "formation_energy_with_spin_orbit_eV_per_atom": -0.563, "band_gap_with_spin_orbit_eV": 0.0, "states_at_fermi_level_with_spin_orbit_per_eV_per_atom": 0.53, "dimensions_of_bonding": 3, "is_polar": false, "nearest_neighbours_Å": {"Ni–Ge": 2.42, "Pt–Ge": 2.49, "Sr–Ge": 3.23}, "neighbours": {"Sr": "8 Ge at 3.23 Å, 6 Ni (4 at 3.23 and 2 at 3.31 Å) and 2 Pt at 3.31 Å [1 more Ge at 3.87 Å]", "Ni1": "4 Ge at 2.49 Å, 4 Pt at 2.98 Å and 4 Sr at 3.31 Å", "Ni2": "5 Ge (4 at 2.42 and 1 at 2.48 Å) and 4 Sr at 3.23 Å", "Pt": "4 Ge at 2.49 Å, 4 Ni at 2.98 Å and 4 Sr at 3.31 Å", "Ge1 and Ge2": "4 Ni at 2.42 Å, 4 Ge at 2.98 Å and 4 Sr at 3.23 Å", "Ge3": "3 Ni (1 at 2.48 and 2 at 2.49 Å), 2 Pt at 2.49 Å and 4 Sr at 3.23 Å [1 more Sr at 3.87 Å]"}, "shortest_distances_of_other_pairs_Å": {"Ni–Ni": 3.82}, "lowest_mixture_of_other_formulas": [{"formula": "SrNi5Ge3", "space_group": "Cmcm", "share_of_atoms": 0.45, "formation_energy_eV_per_atom": -0.428, "structure_is_from": "Alexandria"}, {"formula": "Sr2PtGe3", "space_group": "Fmmm", "share_of_atoms": 0.3, "formation_energy_eV_per_atom": -0.827, "structure_is_from": "Alexandria"}, {"formula": "SrPtGe", "space_group": "P2_13", "share_of_atoms": 0.15, "formation_energy_eV_per_atom": -0.996, "structure_is_from": "the Materials Project"}, {"formula": "NiGe", "space_group": "Pnma", "share_of_atoms": 0.1, "formation_energy_eV_per_atom": -0.263, "structure_is_from": "the Materials Project"}], "energy_above_that_mixture_meV_per_atom": 49}, "structure": {"cell": {"a": 4.217, "c": 9.997}, "sites": [["Sr", "2g", 0, 0.5, 0.2551], ["Ni", "1a", 0, 0, 0], ["Ni", "2g", 0, 0.5, 0.6198], ["Pt", "1b", 0.5, 0.5, 0], ["Ge", "1c", 0.5, 0.5, 0.5], ["Ge", "1d", 0, 0, 0.5], ["Ge", "2g", 0, 0.5, 0.868]], "relaxed_in": "r²SCAN", "before_relaxation": {"source": "a calculated one from the Alexandria database", "space_group": "P-4m2", "cell": {"a": 4.234, "c": 10.169}, "sites": [["Sr", "2g", 0, 0.5, 0.2556], ["Ni", "1a", 0, 0, 0], ["Ni", "2g", 0, 0.5, 0.6225], ["Pt", "1b", 0.5, 0.5, 0], ["Ge", "1c", 0.5, 0.5, 0.5], ["Ge", "1d", 0, 0, 0.5], ["Ge", "2g", 0, 0.5, 0.867]]}}, "notes_on_the_results": {"notes": ["No lower state came from starting with parallel or opposed spins."]}, "run_times": {"relaxation_and_ground_state": ["The learned potential PET-OMat, first guess at the structure, which DFT may not use (10 atoms): 10 s on 4 vCPUs (AMD EPYC).", "r²SCAN single point, 8 runs (10 atoms): from 14 s (196 k-points, light settings) to 31 s (196 k-points, spin-polarised, light settings) on 4 vCPUs (AMD EPYC), summing to 2.9 min.", "r²SCAN single point, 3 runs (20 atoms, spin-polarised, light settings): from 23 s (100 k-points) to 34 s (128 k-points) on 16 vCPUs (AMD EPYC), summing to 84 s.", "r²SCAN relaxation, 2 runs (10 atoms): 14 s (486 k-points, 4 steps) and 15 s (256 k-points, 6 steps) on 16 vCPUs (AMD EPYC).", "r²SCAN single point with band energies (10 atoms, 256 k-points, bands at 126 k-points): 14 s on 16 vCPUs (AMD EPYC).", "r²SCAN single point with density of states (10 atoms, 147 k-points, 1,176-point k-mesh for the density of states): 31 s on 4 vCPUs (AMD EPYC).", "r²SCAN+SOC single point with density of states (10 atoms, 147 k-points, 1,176-point k-mesh for the density of states): 45 s on 16 vCPUs (AMD EPYC).", "Together these used 60 vCPU-minutes."]}}